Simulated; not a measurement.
{"formula": "MgAu5Zn", "space_group": "P4/mmm", "property": "relaxed structure and formation energy", "method": {"name": "r²SCAN", "program": "dft", "known_error": "On alloys and other crystals with few anions or none in our tests, it missed measured formation enthalpies by 0.05 eV per atom and volumes by 1.5% on average. Its competing phases and elements may have used any of our builds. Put on one zero, their energies agreed within 0.13 meV per atom in nine of ten, but about one magnetic run in fifty ended in another state."}, "notes": ["A learned potential took the relaxation's first steps, and DFT finished it. No distortion of lower symmetry was looked for, except any that an order of spins or orbitals brings, so the crystal may be unstable against one.", "The values with spin–orbit coupling rest on a further run, with no atom moved. All the others leave it out.", "The hull is built from a list of measured and predicted phases of these elements, in the same method. Most of those were relaxed by a learned potential and then loosely by DFT, which in a few left the potential's cell as it was.", "In our tests the cohesive energies of 22 transition metals missed by 0.4 eV per atom on average, and a compound carries its elements' errors in proportion.", "The states at the Fermi level are averaged over about 0.1 eV.", "A label such as Au1 counts that element's sites, in the structure's order.", "The formation energy is relative to hcp Mg, fcc Au and hcp Zn.", "Our list of phases has no other structure of this formula, so none was compared."], "values": {"formation_energy_eV_per_atom": -0.282, "energy_above_hull_meV_per_atom": 27, "cohesive_energy_eV_per_atom": 3.18, "band_gap_eV": 0.0, "states_at_fermi_level_per_eV_per_atom": 0.29, "unenhanced_sommerfeld_coefficient_mJ_per_K2_per_mol_of_atoms": 0.69, "density_g_per_cm3": 14.41, "volume_Å3_per_atom": 17.69, "magnetic_order": "none", "formation_energy_with_spin_orbit_eV_per_atom": -0.285, "band_gap_with_spin_orbit_eV": 0.0, "states_at_fermi_level_with_spin_orbit_per_eV_per_atom": 0.3, "dimensions_of_bonding": 3, "is_polar": false, "nearest_neighbours_Å": {"Au–Zn": 2.61, "Au–Au": 2.89, "Mg–Au": 2.89}, "neighbours": {"Mg": "12 Au (8 at 2.89 and 4 at 2.94 Å) [cuboctahedron]", "Au1": "8 Au at 2.89 Å and 4 Mg at 2.94 Å [cuboctahedron]", "Au2": "2 Zn at 2.61 Å (106° apart), 2 Mg at 2.89 Å and 7 Au (2 at 2.89, 4 at 2.94 and 1 at 3.14 Å)", "Zn": "8 Au at 2.61 Å [cube]"}, "lowest_mixture_of_other_formulas": [{"formula": "Mg3Au10", "space_group": "P6_3/m", "share_of_atoms": 0.619, "formation_energy_eV_per_atom": -0.382, "structure_is_by_analogy": true}, {"formula": "Au5Zn3", "space_group": "Ibam", "share_of_atoms": 0.381, "formation_energy_eV_per_atom": -0.192, "structure_is_from": "the Materials Project"}], "energy_above_that_mixture_meV_per_atom": 27}, "structure": {"cell": {"a": 4.163, "c": 7.143}, "sites": [["Mg", "1a", 0, 0, 0], ["Au", "1c", 0.5, 0.5, 0], ["Au", "4i", 0, 0.5, 0.2804], ["Zn", "1d", 0.5, 0.5, 0.5]], "relaxed_in": "r²SCAN", "before_relaxation": {"source": "a calculated one from the Alexandria database", "space_group": "P4/mmm", "cell": {"a": 4.215, "c": 7.223}, "sites": [["Mg", "1a", 0, 0, 0], ["Au", "1c", 0.5, 0.5, 0], ["Au", "4i", 0, 0.5, 0.2799], ["Zn", "1d", 0.5, 0.5, 0.5]]}}, "notes_on_the_results": {"notes": ["No lower state came from starting with parallel spins."]}, "run_times": {"relaxation_and_ground_state": ["The learned potential PET-MAD, first guess at the structure, which DFT may not use (7 atoms): 13 s on 4 vCPUs (AMD EPYC).", "r²SCAN single point, 5 runs (7 atoms): from 7 s (294 k-points, light settings) to 14 s (720 k-points) on 4 vCPUs (AMD EPYC), summing to 52 s.", "r²SCAN relaxation (7 atoms, 294 k-points, 6 steps): 16 s on 4 vCPUs (AMD EPYC).", "r²SCAN relaxation (7 atoms, 720 k-points, 6 steps): 12 s on 16 vCPUs (AMD EPYC).", "r²SCAN single point with band energies (7 atoms, 384 k-points, bands at 186 k-points): 16 s on 4 vCPUs (AMD EPYC).", "r²SCAN single point with density of states (7 atoms, 144 k-points, 1,152-point k-mesh for the density of states): 14 s on 4 vCPUs (AMD EPYC).", "r²SCAN+SOC single point with density of states (7 atoms, 144 k-points, 1,152-point k-mesh for the density of states): 18 s on 16 vCPUs (AMD EPYC).", "Together these used 15 vCPU-minutes."]}}